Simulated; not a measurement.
{"formula": "Nb2CrCo3", "space_group": "R-3m", "property": "relaxed structure and formation energy", "method": {"name": "r²SCAN", "program": "dft", "known_error": "On magnetic metals in our tests, it missed measured formation enthalpies by 0.08 eV per atom and volumes by 2% on average. Its competing phases and elements may have used any of our builds. Put on one zero, their energies agreed within 0.13 meV per atom in nine of ten, but about one magnetic run in fifty ended in another state."}, "notes": ["A learned potential took the relaxation's first steps, and DFT finished it. No distortion of lower symmetry was looked for, except any that an order of spins or orbitals brings, so the crystal may be unstable against one.", "The hull is built from a list of measured and predicted phases of these elements, in the same method. Most of those were relaxed by a learned potential and then loosely by DFT, which in a few left the potential's cell as it was.", "In our tests the cohesive energies of 22 transition metals missed by 0.4 eV per atom on average, and a compound carries its elements' errors in proportion.", "The states at the Fermi level are averaged over about 0.1 eV.", "The formation energy is relative to bcc Nb, antiferromagnetic bcc Cr and ferromagnetic fcc Co (lower in r²SCAN than its usual form).", "Our list of phases has no other structure of this formula, so none was compared.", "r²SCAN puts the magnetic metals Cr, Fe and Co too low in energy beside many of their compounds, so one that has been made can seem unstable, most of all where that element is among its competing phases. In our tests, the formation energies of CoSb, Co₂P, Zr₂Co, HfCo₂, FeGe, FeSi and Cr₃Si lay about 0.1 to 0.2 eV per atom above measured ones, but those of Pt's alloys with Cr or Fe (CrPt₃, FePt, FePt₃ and Fe₃Pt) lay about as far below.", "r²SCAN can give a metal moments that are too large, or that the real one lacks, and can choose the wrong order."], "caution": "Some of these results are doubtful; see the notes after them.", "structure": {"cell": {"a": 4.841, "c": 11.67}, "sites": [["Nb", "6c", 0, 0, 0.3733], ["Cr", "3a", 0, 0, 0], ["Co", "9d", 0.5, 0, 0.5]], "relaxed_in": "r²SCAN", "before_relaxation": {"source": "a calculated one from the Alexandria database", "space_group": "R-3m", "cell": {"a": 4.844, "c": 11.544}, "sites": [["Nb", "6c", 0, 0, 0.3738], ["Cr", "3a", 0, 0, 0], ["Co", "9d", 0.5, 0, 0.5]]}}, "values": {"formation_energy_eV_per_atom": -0.002, "energy_above_hull_meV_per_atom": 83, "cohesive_energy_eV_per_atom": 5.09, "band_gap_eV": 0.0, "states_at_fermi_level_per_eV_per_atom": 0.96, "unenhanced_sommerfeld_coefficient_mJ_per_K2_per_mol_of_atoms": 2.25, "density_g_per_cm3": 8.72, "volume_Å3_per_atom": 13.16, "magnetic_order": "antiferromagnetic", "kind_of_order_is_decided_in_this_method": false, "net_moment_μB_per_formula_unit": 0.0, "dimensions_of_bonding": 3, "is_polar": false, "nearest_neighbours_Å": {"Cr–Co": 2.39, "Nb–Co": 2.79}, "neighbours": {"Nb": "9 Co (3 at 2.79 and 6 at 2.84 Å), 3 Cr at 2.83 Å and 4 Nb (3 at 2.95 and 1 at 2.96 Å)", "Cr": "6 Co at 2.39 Å and 6 Nb at 2.83 Å [icosahedron]", "Co": "2 Cr at 2.39 Å, 4 Co at 2.42 Å and 6 Nb (2 at 2.79 and 4 at 2.84 Å) [icosahedron]"}, "lowest_mixture_of_other_formulas": [{"formula": "NbCo", "space_group": "Pm-3m", "share_of_atoms": 0.667, "formation_energy_eV_per_atom": -0.127, "structure_is_from": "the Materials Project"}, {"formula": "Co", "share_of_atoms": 0.167}, {"formula": "Cr", "share_of_atoms": 0.167}], "energy_above_that_mixture_meV_per_atom": 83}, "notes_on_the_results": {"notes": ["The magnetic order is undecided, since the lowest states are too close to rank with confidence.", "In its magnetic order, a distortion strains the crystal by up to 1.8% and shifts atoms by up to 0.04 Å, which is averaged out in the structure that is given."]}, "run_times": {"relaxation_and_ground_state": ["The learned potential PET-OMat, first guess at the structure, which DFT may not use (6 atoms): 6 s on 4 vCPUs (AMD EPYC).", "r²SCAN single point, 12 runs: from 6 s (6 atoms, 8×8×8 k-mesh, light settings) to 43 s (12 atoms, 256 k-points, spin-polarised, light settings) on 4 vCPUs (AMD EPYC), summing to 3.9 min.", "r²SCAN single point, 8 runs (spin-polarised): from 15 s (12 atoms, 256 k-points, light settings) to 32 s (12 atoms, 500 k-points) on 16 vCPUs (AMD EPYC), summing to 2.7 min.", "r²SCAN relaxation, 4 runs (spin-polarised): from 11 s (6 atoms, 8×8×8 k-mesh, 6 steps) to 41 s (12 atoms, 256 k-points, 8 steps) on 16 vCPUs (AMD EPYC), summing to 1.9 min.", "r²SCAN relaxation (6 atoms, 8×8×8 k-mesh, 6 steps): 14 s on 4 vCPUs (AMD EPYC).", "r²SCAN single point with band energies (12 atoms, 500 k-points, bands at 392 k-points, spin-polarised): 68 s on 16 vCPUs (AMD EPYC).", "Together these used 1.8 vCPU-hours."]}}